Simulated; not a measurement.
{"formula": "CaLa2YBi4", "space_group": "P2/m", "property": "Bader charges", "method": {"name": "r²SCAN+rVV10, with Bader's analysis of the density", "program": "our DFT code", "known_error": "In our tests on over 100 crystals, our DFT code's and VASP's mean charges of an element differed by 0.01 e in the median, and by about 0.3 e at most, in perchlorates, where our DFT code's match a calculation with all the electrons."}, "notes": ["A Bader charge is not an oxidation state: in a salt it's usually smaller, and in an alloy it also counts how the atoms share the space.", "Our own script averages the atoms' charges, and gives any maximum of the density on a bond between two like atoms of a non-metal or metalloid to those atoms.", "Electrons between the atoms, as in an electride, count as an atom's unless the density has a maximum there.", "The values leave out spin–orbit coupling."], "structure": {"cell": {"a": 7.872, "b": 4.618, "c": 8.032, "beta": 109.72}, "sites": [["Ca", "1a", 0, 0, 0], ["La", "1e", 0.5, 0.5, 0], ["La", "1g", 0.5, 0, 0.5], ["Y", "1f", 0, 0.5, 0.5], ["Bi", "2m", 0.2391, 0, 0.7428], ["Bi", "2n", 0.2417, 0.5, 0.2515]], "relaxed_in": "r²SCAN+rVV10", "starting_structure": "a calculated one from the Alexandria database"}, "values": {"mean_charges_e": {"Ca": 1.39, "La": 1.54, "Y": 1.71, "Bi": -1.54}, "mean_basin_volumes_Å3": {"Ca": 15.3, "La": 25.0, "Y": 18.2, "Bi": 47.9}}, "ground_state": {"method": "r²SCAN+rVV10", "program": "our DFT code", "energy_above_hull_meV_per_atom": 55, "magnetic_order": "none"}, "run_times": {"this_property": ["Our DFT code, r²SCAN+rVV10 single point with Bader charges (8 atoms, 336 k-points): 18 s on 16 vCPUs (AMD EPYC)."]}}